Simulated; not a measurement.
{"formula": "Ba5Sb3F", "space_group": "I4/mcm", "property": "band gap under pressure", "method": {"name": "r²SCAN+rVV10, from cells of slightly less and more volume with the shape and atoms relaxed, at 0 K", "program": "dft", "known_error": "In our tests of r²SCAN on nine mostly stiff crystals without moments, the gap's dE/d ln V was on average 1.0 eV from the measured one and its dE/dP 7 meV per GPa, though a soft crystal's error per GPa can be many times that."}, "notes": ["The slopes leave out spin–orbit coupling, which can change them.", "The remaining notes are on the crystal's structure and ground state.", "Without spin–orbit coupling, a narrow gap in r²SCAN+rVV10 of a compound of Sb, Te, Hg or Tl can be too wide as well as too narrow.", "With spin–orbit coupling a gap in r²SCAN+rVV10 is usually too narrow, so it needn't be nearer the real one than the gap without."], "values": {"gap_slope_with_pressure_meV_per_GPa": -75.5, "gap_slope_with_log_volume_eV": 2.24, "least_direct_gap_slope_with_log_volume_eV": 2.74, "hydrostatic_bulk_modulus_GPa": 29.7}, "structure": {"cell": {"a": 9.401, "c": 15.391}, "sites": [["Ba", "4c", 0, 0, 0], ["Ba", "16l", 0.1532, 0.6532, 0.1426], ["Sb", "4a", 0, 0, 0.25], ["Sb", "8h", 0.3488, 0.8488, 0], ["F", "4b", 0, 0.5, 0.25]], "relaxed_in": "r²SCAN+rVV10", "starting_structure": "a guess, made by putting other elements into another crystal's structure, and relaxing or resizing it with learned potentials"}, "ground_state": {"method": "r²SCAN+rVV10", "program": "dft", "energy_above_hull_meV_per_atom": 0, "band_gap_eV": 0.88, "band_gap_with_spin_orbit_eV": 0.72, "magnetic_order": "none"}, "notes_on_the_results": {"notes": ["With 2% less and more volume (steps of 0.02 in ln V), and the shape and atoms relaxed, the pressure changes by +0.61 and −0.57 GPa, which is a bulk modulus of 29.7 GPa. Each 1% of volume changes a by 0.31% and c by 0.37%.", "The r²SCAN+rVV10 gap changes by −48 meV when squeezed and by +42 meV when stretched, so dE/d ln V is 2.24 eV and dE/dP is −75.5 meV per GPa.", "The least direct gap changes by −58 meV when squeezed and by +51 meV when stretched, so its dE/d ln V is 2.74 eV and its dE/dP is −92.3 meV per GPa."]}, "run_times": {"this_property": ["r²SCAN+rVV10 relaxation in a fixed cell, 5 runs (18 atoms, 75 k-points): from 11 s (1 step) to 24 s (4 steps) on 16 vCPUs (AMD EPYC), summing to 93 s.", "r²SCAN+rVV10 single point with band energies, 3 runs (18 atoms, bands at 26 k-points): from 11 s (32 k-points) to 14 s (16 k-points) on 16 vCPUs (AMD EPYC), summing to 38 s.", "Together these used 35 vCPU-minutes."]}}